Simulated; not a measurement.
{"formula": "Ta2Fe5AlB2", "space_group": "P4/mbm", "property": "electric field gradients and quadrupole couplings", "method": {"name": "r²SCAN", "program": "dft", "known_error": "In our tests on 74 crystals, none a known magnet or with a U, 83 quadrupole couplings lay typically 10% from the measured ones, but small ones can be far off, and in four salts with nearly degenerate d orbitals Fe's Mössbauer splittings were mostly 1.6 to 3 times too large."}, "notes": ["The gradients are for atoms at rest. Vzz is the tensor's principal value of largest size. A coupling is the size of eQVzz/h, for the isotope's tabulated quadrupole moment Q (Stone, IAEA, INDC(NDS)-0833, 2021). A site's number counts its element's sites in the structure's order.", "Spin–orbit coupling is left out, which can move the gradients at and beside Ta. In our tests it moved some heavy elements' by next to nothing, and Bi's in Bi₂Se₃ by over half.", "The gradients are those of the magnetic state, whose order, uneven filling of the orbitals or slight distortion can give a site a gradient or an asymmetry that the structure's symmetry forbids. Where it makes a site's atoms differ, the largest is given. An NQR line leaves out the hyperfine field of that order, which would split it.", "The remaining notes are on the crystal's structure and ground state.", "r²SCAN puts the magnetic metals Cr, Fe and Co too low in energy beside many of their compounds, so one that has been made can seem unstable, most of all where that element is among its competing phases."], "caution": "Some of these results are doubtful; see the notes after them.", "values": {"sites": {"Ta": {"Vzz_1e21_V_per_m2": 9.77, "asymmetry": 0.66, "isotope": "181Ta", "quadrupole_coupling_size_MHz": 749, "highest_NQR_line_MHz": 153}, "Fe1": {"Vzz_1e21_V_per_m2": 6.4, "asymmetry": 0.06}, "Fe2": {"Vzz_1e21_V_per_m2": 2.76, "asymmetry": 0.71}, "Al": {"Vzz_1e21_V_per_m2": 0.42, "asymmetry": 0.0, "Vzz_axis": "along c", "isotope": "27Al", "quadrupole_coupling_size_MHz": 1.49, "highest_NQR_line_MHz": 0.446}, "B": {"Vzz_1e21_V_per_m2": -0.14, "asymmetry": 0.98, "isotope": "11B", "quadrupole_coupling_size_MHz": 0.136, "highest_NQR_line_MHz": 0.078}}}, "structure": {"cell": {"a": 8.608, "c": 2.899}, "sites": [["Ta", "4g", 0.1775, 0.6775, 0], ["Fe", "2c", 0, 0.5, 0.5], ["Fe", "8j", 0.0681, 0.2201, 0.5], ["Al", "2a", 0, 0, 0], ["B", "4g", 0.3785, 0.8785, 0]], "relaxed_in": "r²SCAN", "starting_structure": "a calculated one from the Alexandria database"}, "ground_state": {"method": "r²SCAN", "program": "dft", "energy_above_hull_meV_per_atom": 138, "magnetic_order": "ferromagnetic", "kind_of_order_is_decided_in_this_method": false}, "notes_on_the_results": {"notes": ["By Löwdin's projections, Al's p orbital along the axis of Vzz holds 0.79 electrons, and the two across it 0.89 each on average. These counts move charge from anions to cations, so they compare only between sites with like neighbours, and to about 0.03 electron. In our tests an imbalance of under 0.2 electron followed the gradient poorly.", "At Ta, Fe1, Fe2 and B, a coarser mesh of k-points may change the gradient by up to a quarter, or by 0.04 × 10²¹ V/m² where it is small.", "Where the asymmetry is near 1, Vzz's sign and axis say little.", "The remaining notes are on the crystal's structure and ground state.", "The magnetic order is undecided, since the lowest states are too close to rank with confidence. DFT often gives a metal weak moments that the real one lacks, so this one's may not be real."]}, "run_times": {"this_property": ["r²SCAN single point with electric field gradients, 2 runs (20 atoms, spin-polarised): 51 s (384 k-points) and 75 s (864 k-points) on 16 vCPUs (AMD EPYC).", "r²SCAN single point (20 atoms, 384 k-points, spin-polarised): 72 s on 16 vCPUs (AMD EPYC).", "Together these used 53 vCPU-minutes."]}}